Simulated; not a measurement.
{"property": "formation energy and charge levels of a defect in a 2D semiconductor or insulator", "host": "monolayer ZrS₂ (1T)", "formula": "ZrS2", "defect": "Fe on a site of Zr", "symbol": "Fe_Zr", "series": ["Atoms on a site of Zr, in monolayer ZrS₂, with what is put in changing", "Monolayers with Fe on the site of a cation, with the host changing"], "method": "Plane-wave PAW DFT in our DFT code, on a free-standing monolayer that repeats only in its plane, with no symmetry and no vibrations. r²SCAN+rVV10 made 93 rough relaxations in a cell of 36 sites at one k-point, from different sites, remade bonds, random moves and net spins, and from the lowest neutral shapes among 120 relaxations in the learned potential PET-MAD and in another. r²SCAN+rVV10 relaxed the lowest few at each charge in the main cell of 108 sites at Γ, and HSE06, which has no dispersion here, relaxed the lowest few of those, and each charge's shape at the next. r²SCAN+rVV10 also tried HSE06's lowest. rev-vdW-DF2 relaxed only r²SCAN+rVV10's lowest, or failing that HSE06's. Each of these three functionals has its own lattice, which is held. Forces were brought under 0.025 eV/Å. The charges from −2 to +2 were tried. The screened hybrid is a single point on HSE06's structure. It is r²SCAN with a share of exact exchange that follows the sheet's calculated screening, from 9% at short range to 100% at long range. Spin–orbit coupling is only in the values that name it, which are single points with any moment along the normal. Each listed charge's lowest state in the main cell was tested by our DFT code's search for lower electronic states. A charged cell is corrected to a lone defect by our own form of the dielectric-slab correction (after Komsa and others, Phys. Rev. X 4, 031044), with r²SCAN+rVV10's static polarisabilities and the far atoms' potentials.", "lab_check_and_known_error": "This kind missed its lab check for levels, sites and ionisation energies, and passed it for the type of doping. The levels were measured by tunnelling in Mo and W dichalcogenides on substrates, while these sheets are free, and are themselves uncertain by 0.1 to 0.35 eV. With spin–orbit shifts added, HSE06's one-electron levels missed 21 measured depths by 0.30 eV on average (14% of the gap, against a mark of 10%), mostly by being shallower, and ordered 87% of clearly different pairs rightly. Its charge transition levels missed 12 by 0.29 eV (15%), the screened hybrid's by 0.27 (14%), and both ordered only 55% rightly. HSE06 had the measured type of doping in 24 of 26 cases, and the site, shape or spin in 10 of 14, some of them measured on thicker crystals, and two hosts' ionisation energies missed by 3% on average. Before doubtful measurements were set aside those were 25 of 29, 10 of 15 and, for three hosts, 6%. No formation energy was checked against a measurement. In r²SCAN+rVV10, and mostly in Mo and W dichalcogenides, a cell about twice as large moved formation energies and levels by 0.02 eV on average (under 1% of the mean energy or gap), though a shallow carrier's can move by 0.2. In that functional VASP repeated 49 formation energies to 0.02 eV on average (0.7% of their mean size), and 99 levels to under 0.01 eV (0.3% of the gap). In 59 cases from across this kind, a search with three times the starts found an HSE06 state that was over 0.1 eV lower (4% of a typical gap) at 10 of 195 charges, by up to 0.85 eV, though at none in a Mo or W dichalcogenide.", "definitions": "A defect counts as named while its guests stay near their sites and no other atom leaves its own by most of a bond. Other defects of the same atoms, such as swaps, weren't searched in full. Charge transition levels are thermodynamic, between the lowest shapes and spins found at each charge, and include the weakly screened energy of charging a sheet in vacuum. Of the band gaps, only the screened hybrid's and G₀W₀'s have that energy too, so a level just beyond another method's edge (a negative depth) can be inside a free sheet's gap. The screened hybrid's depths can be a few tenths of an eV too large, as its gap is mostly wider than G₀W₀'s and lacks spin–orbit coupling. A substrate or a dielectric would narrow the gap, and make donors and acceptors shallower. A carrier spreads over the cell if its mean weight on the outer half of the atoms is over 60% of that on all. A charge that is only such a carrier isn't counted, and a method that doesn't hold a charge has no value for its levels. A defect that is positive at mid-gap acts as a donor, and one that is negative as an acceptor, while a neutral one may still be a deep trap. There two charges are given where a level lies within 0.1 eV, and a neutral defect's spread carrier counts as given up. The screening length is 2π times the in-plane polarisability. One-electron levels are Kohn–Sham eigenvalues above that method's valence band, aligned by the far atoms with no charge correction. They're among the ten bands on either side of the last filled one, less those that spread over the cell. Without spin or spin–orbit coupling each holds two electrons. HSE06's solid reservoirs have r²SCAN+rVV10's cells, which are scaled to its own minimum unless they hold layers, chains or molecules. In a limit that is rich in one of the host's elements, the monolayer sets the other's, and no further compound is considered. A method in which the monolayer is unstable against its elements has no such limits. Heights count from the bent sheet, and nearest atoms are in Å from the defect's middle, with z along the normal. Moments are Hirshfeld's. A small v is a vacancy.", "notes": ["The functionals differ over magnetic metals, and HSE06 suits them least, so formation energies from metallic Fe are less sure, though the levels don't rest on that. In HSE06, r²SCAN+rVV10 and rev-vdW-DF2 that metal has 2.9, 2.6 and 2.1 μB, and a cohesion of 3.3, 4.9 and 5.0 eV an atom.", "Fe_Zr(+2) is counted, in r²SCAN+rVV10 and the runs that start from it, with another shape. There: One Fe lies 0.36 Å along the normal and 0.58 Å sideways from a site of Zr, with 5 S at 2.20 (×2), 2.27, 2.32 and 2.34 Å and 3 Zr at 3.27, 3.35 and 3.68 Å. From it, that site's other neighbours are 1 S at 3.61 Å. Of the host's atoms, these have drawn together: S–S from 3.58 to 2.12 Å. The sheet bends by 0.5 Å across the cell.", "Fe_Zr(+1) is counted, in r²SCAN+rVV10 and the runs that start from it, with a net spin of 3 μB and another shape. There: One Fe lies on a site of Zr, with 6 S at 2.35 Å and 6 Zr at 3.68 Å.", "In the screened hybrid the charge +2 isn't listed as stable, since it's the lowest only at Fermi levels where the perfect sheet itself traps carriers, or within 0.05 eV of those."], "host_values": {"lattice_constants_Å": {"HSE06": [3.678], "r²SCAN+rVV10": [3.678], "rev-vdW-DF2": [3.664]}, "bonds_in_HSE06_Å": {"Zr–S": [2.56]}, "band_gap_eV": {"HSE06": 2.05, "screened hybrid": 2.86, "r²SCAN+rVV10": 1.54, "rev-vdW-DF2": 1.14, "r²SCAN+rVV10 with spin–orbit coupling": 1.49, "G₀W₀ from r²SCAN, on HSE06's structure": 2.77}, "valence_band_from_the_vacuum_eV": {"HSE06": -7.11, "screened hybrid": -7.51, "r²SCAN+rVV10": -6.8, "rev-vdW-DF2": -6.59, "r²SCAN+rVV10 with spin–orbit coupling": -6.76}, "static_screening_length_in_r²SCAN+rVV10_Å": 122.3, "carriers_trapped_by_the_perfect_sheet": {"about": "In the same cells and methods, the sheet with no defect was searched for a pair of holes or of electrons that traps itself, from joined atoms and broken bonds, and in HSE06 for a single carrier, from a few distortions. A positive depth means that they are lower trapped than in the band, and a negative one that the state is metastable. No barrier to trapping was calculated, and none of this was checked against a measurement.", "states": [{"carriers": "two holes", "structure_in_HSE06": "Of the host's atoms, these have drawn together: S–S from 3.68 to 2.08 Å. Of the host's atoms, these have drawn apart: S–Zr from 2.56 to 3.67 Å (×2). The sheet bends by 0.3 Å across the cell.", "transition": "(+2/0)", "above_the_valence_band_eV": {"HSE06": -0.04, "screened hybrid": 0.24, "r²SCAN+rVV10": -0.44}}]}, "formation_energy_eV_per_formula_unit": {"HSE06": -5.29, "r²SCAN+rVV10": -5.19, "rev-vdW-DF2": -4.7}}, "formation_energy_when_neutral_eV": {"from bcc Fe and hcp Zr": {"HSE06": 5.2, "r²SCAN+rVV10": 5.37, "rev-vdW-DF2": 5.19}, "on the two limits": "They are lower bounds, since a guest's own compounds with the host's elements may form first, which can raise them by several eV.", "Zr-rich, with Fe from bcc Fe": {"HSE06": 5.2, "r²SCAN+rVV10": 5.37, "rev-vdW-DF2": 5.19}, "S-rich, with Fe from bcc Fe": {"HSE06": -0.09, "r²SCAN+rVV10": 0.18, "rev-vdW-DF2": 0.49}}, "charge_with_the_Fermi_level_at_mid_gap": {"HSE06": "-1", "screened hybrid": "-1", "r²SCAN+rVV10": "-1", "rev-vdW-DF2": "0"}, "charges_stable_within_the_gap": {"HSE06": [1, -1, -2], "screened hybrid": [1, 0, -1, -2]}, "charge_transition_levels": [{"transition": "(+2/+1)", "caution": "Some of these results are doubtful; see the notes after them.", "from_the_vacuum_eV": {"HSE06": -7.36, "screened hybrid": -7.35, "r²SCAN+rVV10": -7.16, "rev-vdW-DF2": -7.22, "r²SCAN+rVV10 with spin–orbit coupling": -7.16}, "above_the_valence_band_eV": {"HSE06": -0.25, "screened hybrid": 0.15, "r²SCAN+rVV10": -0.36, "rev-vdW-DF2": -0.62, "r²SCAN+rVV10 with spin–orbit coupling": -0.4}, "below_the_conduction_band_eV": {"HSE06": 2.3, "screened hybrid": 2.7, "r²SCAN+rVV10": 1.9, "rev-vdW-DF2": 1.76, "r²SCAN+rVV10 with spin–orbit coupling": 1.9}, "notes_on_the_results": {"caution": ["In HSE06 and the screened hybrid the perfect sheet's own level for trapped holes is deeper than this one or within 0.2 eV of it, so in this step the defect holds them little better, if at all. At the charge +2, r²SCAN+rVV10 has another shape or spin than HSE06, and rev-vdW-DF2 starts from that. At the charge +1, r²SCAN+rVV10 has another shape or spin than HSE06, and rev-vdW-DF2 starts from that."]}}, {"transition": "(+1/0)", "from_the_vacuum_eV": {"HSE06": -6.44, "screened hybrid": -6.65, "r²SCAN+rVV10": -6.66, "rev-vdW-DF2": -6.33, "r²SCAN+rVV10 with spin–orbit coupling": -6.66}, "above_the_valence_band_eV": {"HSE06": 0.67, "screened hybrid": 0.85, "r²SCAN+rVV10": 0.14, "rev-vdW-DF2": 0.27, "r²SCAN+rVV10 with spin–orbit coupling": 0.1}, "below_the_conduction_band_eV": {"HSE06": 1.38, "screened hybrid": 2.01, "r²SCAN+rVV10": 1.39, "rev-vdW-DF2": 0.87, "r²SCAN+rVV10 with spin–orbit coupling": 1.39}, "notes_on_the_results": {"caution": ["At the charge +1, r²SCAN+rVV10 has another shape or spin than HSE06, and rev-vdW-DF2 starts from that. In HSE06 the charge 0 is never the lowest (negative U)."]}}, {"transition": "(0/-1)", "from_the_vacuum_eV": {"HSE06": -6.57, "screened hybrid": -6.49, "r²SCAN+rVV10": -6.23, "rev-vdW-DF2": -5.9, "r²SCAN+rVV10 with spin–orbit coupling": -6.22}, "above_the_valence_band_eV": {"HSE06": 0.54, "screened hybrid": 1.02, "r²SCAN+rVV10": 0.57, "rev-vdW-DF2": 0.7, "r²SCAN+rVV10 with spin–orbit coupling": 0.53}, "below_the_conduction_band_eV": {"HSE06": 1.51, "screened hybrid": 1.84, "r²SCAN+rVV10": 0.96, "rev-vdW-DF2": 0.44, "r²SCAN+rVV10 with spin–orbit coupling": 0.96}, "notes_on_the_results": {"caution": ["In HSE06 the charge 0 is never the lowest (negative U)."]}}, {"transition": "(-1/-2)", "from_the_vacuum_eV": {"HSE06": -5.31, "screened hybrid": -5.17, "r²SCAN+rVV10": -5.08, "rev-vdW-DF2": -5.25, "r²SCAN+rVV10 with spin–orbit coupling": -5.07}, "above_the_valence_band_eV": {"HSE06": 1.8, "screened hybrid": 2.33, "r²SCAN+rVV10": 1.72, "rev-vdW-DF2": 1.34, "r²SCAN+rVV10 with spin–orbit coupling": 1.68}, "below_the_conduction_band_eV": {"HSE06": 0.26, "screened hybrid": 0.52, "r²SCAN+rVV10": -0.19, "rev-vdW-DF2": -0.2, "r²SCAN+rVV10 with spin–orbit coupling": -0.19}}, {"transition": "(+1/-1)", "caution": "Some of these results are doubtful; see the notes after them.", "from_the_vacuum_eV": {"HSE06": -6.5, "screened hybrid": -6.57, "r²SCAN+rVV10": -6.44, "rev-vdW-DF2": -6.11, "r²SCAN+rVV10 with spin–orbit coupling": -6.44}, "above_the_valence_band_eV": {"HSE06": 0.61, "screened hybrid": 0.93, "r²SCAN+rVV10": 0.36, "rev-vdW-DF2": 0.48, "r²SCAN+rVV10 with spin–orbit coupling": 0.32}, "below_the_conduction_band_eV": {"HSE06": 1.45, "screened hybrid": 1.92, "r²SCAN+rVV10": 1.18, "rev-vdW-DF2": 0.65, "r²SCAN+rVV10 with spin–orbit coupling": 1.18}, "notes_on_the_results": {"caution": ["At the charge +1, r²SCAN+rVV10 has another shape or spin than HSE06, and rev-vdW-DF2 starts from that."]}}], "agreement_of_the_methods": "HSE06, r²SCAN+rVV10 and rev-vdW-DF2 agree on the sign of the formation energy from the elements, and span 0.18 eV, or 3% of the largest. HSE06, screened hybrid, r²SCAN+rVV10 and rev-vdW-DF2 disagree on its charge at mid-gap. From the vacuum, the 4 functionals' (+2/+1) levels span 0.20 eV, or 10% of HSE06's gap. From the vacuum, the 4 functionals' (+1/0) levels span 0.33 eV, or 16% of HSE06's gap. From the vacuum, the 4 functionals' (0/-1) levels span 0.67 eV, or 33% of HSE06's gap. From the vacuum, the 4 functionals' (-1/-2) levels span 0.23 eV, or 11% of HSE06's gap. From the vacuum, the 4 functionals' (+1/-1) levels span 0.46 eV, or 22% of HSE06's gap.", "states": [{"charge": 2, "method": "HSE06", "net_spin_μB": 4, "structure": "One Fe lies 0.13 Å along the normal and 0.16 Å sideways from a site of Zr, with 6 S at 2.28 (×2), 2.38 (×2), 2.50 and 2.64 Å and 2 Zr at 3.55 Å. Of the host's atoms, these have drawn together: S–S from 3.68 to 2.00 Å. Of the host's atoms, these have drawn apart: S–Zr from 2.56 to 3.67 Å (×2). The sheet bends by 0.2 Å across the cell.", "largest_moments_μB": ["Fe 3.62", "S 0.17", "S -0.15", "S -0.15", "S 0.12", "S 0.12", "S 0.10"], "Bader_charges_e": ["Fe +1.31"], "one_electron_levels_in_the_gap_eV": {"HSE06": ["0.97: up, empty, 81% on S, 12% on Fe, 6% on Zr", "1.94: down, empty, 49% on Fe, 26% on Zr, 25% on S", "1.99: down, empty, 37% on Zr, 32% on S, 31% on Fe", "2.05: down, empty, 40% on Fe, 32% on Zr, 29% on S"], "r²SCAN+rVV10 with spin–orbit coupling": ["0.46: empty", "0.84: empty", "0.95 (×2): empty", "1.26: empty"]}, "charge_correction_eV": 1.77, "nearest_atoms": ["Fe 0.00 0.00 0.24", "S -0.67 -1.54 -1.44", "S -1.67 0.19 -1.44", "S -0.16 1.94 1.43", "S 1.60 -1.11 1.43", "S 1.67 0.96 -1.35", "S -1.94 -1.12 1.64", "Zr 3.54 -0.05 -0.01", "Zr 1.73 3.09 0.00", "Zr -2.15 -3.28 0.39", "Zr -3.91 -0.22 0.39", "Zr -1.95 3.39 0.34", "Zr 1.96 -3.39 0.34"], "next_states_found": [{"higher_by_eV": {"HSE06": 0.06}, "net_spin_μB": 4, "structure": "One Fe lies 0.37 Å along the normal and 0.58 Å sideways from a site of Zr, with 5 S at 2.21 (×2), 2.28, 2.33 and 2.36 Å and 3 Zr at 3.28, 3.39 and 3.68 Å. From it, that site's other neighbours are 1 S at 3.63 Å. Of the host's atoms, these have drawn together: S–S from 3.57 to 2.11 Å. Of the host's atoms, these have drawn apart: S–Zr from 2.56 to 3.05 Å. The sheet bends by 0.5 Å across the cell."}, {"higher_by_eV": {"HSE06": 0.18}, "net_spin_μB": 2, "structure": "One Fe lies 0.08 Å along the normal and 0.07 Å sideways from a site of Zr, with 6 S at 2.30 (×2), 2.33 (×2), 2.37 and 2.41 Å and 2 Zr at 3.59 Å. Of the host's atoms, these have drawn together: S–S from 3.68 to 2.02 Å. Of the host's atoms, these have drawn apart: S–Zr from 2.56 to 3.68 Å (×2). The sheet bends by 0.2 Å across the cell."}]}, {"charge": 1, "method": "HSE06", "net_spin_μB": 5, "structure": "One Fe lies 0.34 Å along the normal and 0.59 Å sideways from a site of Zr, with 5 S at 2.27, 2.29, 2.32, 2.43 and 2.46 Å and 2 Zr at 3.26 Å. From it, that site's other neighbours are 1 S at 3.34 Å. Of the host's atoms, these have drawn together: S–S from 3.57 to 2.14 Å. The sheet bends by 0.3 Å across the cell.", "largest_moments_μB": ["Fe 3.84", "S 0.22", "S 0.22", "S 0.20", "S 0.09", "S 0.09"], "Bader_charges_e": ["Fe +1.33"], "one_electron_levels_in_the_gap_eV": {"HSE06": ["1.90: down, empty, 40% on Fe, 30% on S, 30% on Zr", "1.98: down, empty, 36% on Zr, 32% on Fe, 32% on S"], "r²SCAN+rVV10 with spin–orbit coupling": ["0.53: empty", "0.59 (×3): empty", "0.64: empty", "1.39 (×2): empty"]}, "charge_correction_eV": 0.44, "nearest_atoms": ["Fe 0.00 0.00 -0.34", "S 0.78 1.98 0.89", "S 1.98 1.35 -0.77", "S 0.57 -1.93 -1.38", "S -1.40 -0.74 1.31", "S -1.41 1.24 -1.70", "S 2.40 -0.91 1.81", "Zr -3.24 0.25 -0.18", "Zr -1.36 -2.95 -0.01", "Zr 2.35 -2.83 0.32", "Zr -1.38 3.47 -0.40", "Zr 4.20 0.20 0.58", "S -3.17 -1.91 -1.53"], "next_states_found": [{"higher_by_eV": {"HSE06": 0.22}, "net_spin_μB": 5, "structure": "One Fe lies 0.21 Å along the normal and 0.05 Å sideways from a site of Zr, with 6 S at 2.39 (×2), 2.48 (×2), 2.53 and 2.55 Å and 2 Zr at 3.58 Å. Of the host's atoms, these have drawn together: S–S from 3.68 to 2.08 Å. Of the host's atoms, these have drawn apart: S–Zr from 2.56 to 3.64 Å and S–Zr from 2.56 to 3.66 Å. The sheet bends by 0.2 Å across the cell."}, {"higher_by_eV": {"HSE06": 0.43}, "net_spin_μB": 3, "structure": "One Fe lies 0.28 Å along the normal and 0.56 Å sideways from a site of Zr, with 5 S at 2.24 (×2), 2.33, 2.36 and 2.44 Å and 2 Zr at 3.17 and 3.31 Å. From it, that site's other neighbours are 1 S at 3.44 Å. Of the host's atoms, these have drawn together: S–S from 3.57 to 2.11 Å. The sheet bends by 0.4 Å across the cell."}]}, {"charge": 0, "method": "HSE06", "net_spin_μB": 4, "structure": "One Fe lies on a site of Zr, with 6 S at 2.37 (×4) and 2.58 (×2) Å and 6 Zr at 3.62 (×2) and 3.66 (×4) Å. The sheet bends by 0.1 Å across the cell.", "largest_moments_μB": ["Fe 3.64", "S 0.14", "S 0.14"], "Bader_charges_e": ["Fe +1.35"], "one_electron_levels_in_the_gap_eV": {"HSE06": ["0.92: up, empty, 75% on S, 15% on Fe, 10% on Zr", "1.93: down, empty, 37% on Fe, 33% on Zr, 30% on S", "1.98 (×2): down, empty, 36% on Zr, 34% on Fe, 30% on S"], "r²SCAN+rVV10 with spin–orbit coupling": ["0.66: empty", "0.94 (×2): empty", "0.98: empty"]}, "nearest_atoms": ["Fe 0.00 0.00 0.00", "S 1.73 -0.94 1.31", "S -1.73 0.94 -1.31", "S 0.05 1.97 1.31", "S -0.05 -1.97 -1.31", "S 1.79 1.03 -1.54", "S -1.79 -1.04 1.54", "Zr -1.81 3.14 0.00", "Zr 1.81 -3.14 0.00", "Zr 1.86 3.14 -0.18", "Zr 3.65 0.04 -0.19", "Zr -1.86 -3.15 0.19", "Zr -3.65 -0.04 0.18"], "next_states_found": [{"higher_by_eV": {"HSE06": 0.12}, "net_spin_μB": 4, "structure": "One Fe lies 0.31 Å along the normal and 0.65 Å sideways from a site of Zr, with 5 S at 2.32, 2.36, 2.42 and 2.49 (×2) Å and 2 Zr at 3.06 and 3.20 Å. From it, that site's other neighbours are 1 S at 3.34 Å. Of the host's atoms, these have drawn together: S–S from 3.57 to 2.14 Å. The sheet bends by 0.3 Å across the cell."}, {"higher_by_eV": {"HSE06": 0.16}, "net_spin_μB": 2, "structure": "One Fe lies on a site of Zr, with 6 S at 2.36 (×2) and 2.39 (×4) Å and 6 Zr at 3.63 Å."}]}, {"charge": -1, "method": "HSE06", "net_spin_μB": 5, "structure": "One Fe lies on a site of Zr, with 6 S at 2.50 Å and 6 Zr at 3.60 Å.", "largest_moments_μB": ["Fe 3.98", "S 0.13", "S 0.13", "S 0.13", "S 0.13", "S 0.13", "S 0.13"], "Bader_charges_e": ["Fe +1.43"], "one_electron_levels_in_the_gap_eV": {"HSE06": [], "r²SCAN+rVV10 with spin–orbit coupling": ["0.11 (×2): filled", "1.28 (×3): empty"]}, "charge_correction_eV": 0.45, "nearest_atoms": ["Fe 0.00 0.00 0.00", "S 0.00 -2.06 -1.41", "S 1.79 1.04 -1.41", "S -1.79 1.04 -1.41", "S 1.79 -1.03 1.42", "S -1.79 -1.03 1.42", "S 0.00 2.07 1.42", "Zr 1.80 -3.12 0.00", "Zr -1.80 3.12 0.00", "Zr 3.60 0.00 0.00", "Zr -1.81 -3.12 0.00", "Zr 1.80 3.13 0.00", "Zr -3.61 0.00 0.00"]}, {"charge": -2, "method": "HSE06", "net_spin_μB": 4, "structure": "One Fe lies on a site of Zr, with 6 S at 2.54 (×2) and 2.61 (×4) Å and 6 Zr at 3.55 (×2) and 3.58 (×4) Å.", "largest_moments_μB": ["Fe 3.59", "S 0.06", "S 0.06"], "Bader_charges_e": ["Fe +1.19"], "one_electron_levels_in_the_gap_eV": {"HSE06": ["0.23 (×2): up, filled, 75% on S, 15% on Fe, 10% on Zr", "0.34: down, filled, 73% on Fe, 21% on S, 6% on Zr"], "r²SCAN+rVV10 with spin–orbit coupling": ["0.44 (×2): filled", "1.17: filled"]}, "charge_correction_eV": 1.8, "nearest_atoms": ["Fe 0.00 0.00 0.00", "S 0.00 2.12 1.40", "S 0.00 -2.12 -1.40", "S -1.87 -1.07 1.47", "S 1.87 -1.07 1.47", "S -1.87 1.07 -1.48", "S 1.87 1.07 -1.47", "Zr -3.55 0.00 0.00", "Zr 3.55 0.00 0.00", "Zr -1.79 3.10 -0.04", "Zr 1.79 3.10 -0.05", "Zr -1.79 -3.10 0.04", "Zr 1.79 -3.10 0.04"]}], "lowest_neutral_shapes_of_the_search": [{"method": "r²SCAN+rVV10, roughly, in the small cell", "above_the_lowest_eV": 0.0, "net_spin_μB": 4, "structure": "One Fe lies on a site of Zr, with 6 S at 2.36 (×4) and 2.58 (×2) Å and 6 Zr at 3.62 (×2) and 3.66 (×4) Å."}, {"method": "r²SCAN+rVV10, roughly, in the small cell", "above_the_lowest_eV": 0.97, "net_spin_μB": 4, "structure": "One Fe lies 0.27 Å along the normal and 0.63 Å sideways from a site of Zr, with 5 S at 2.30, 2.33, 2.37, 2.46 and 2.48 Å and 3 Zr at 3.05, 3.19 and 3.64 Å. From it, that site's other neighbours are 1 S at 3.19 Å. Of the host's atoms, these have drawn together: S–S from 3.58 to 2.17 Å. The sheet bends by 0.2 Å across the cell."}, {"method": "r²SCAN+rVV10, roughly, in the small cell", "above_the_lowest_eV": 1.44, "net_spin_μB": 4, "structure": "One Fe lies 0.12 Å along the normal and 0.26 Å sideways from a site of Zr, with 5 S at 2.38 (×2), 2.46 (×2) and 2.51 Å and 2 Zr at 3.32 and 3.37 Å. From it, that site's other neighbours are 1 S at 2.87 Å. Of the host's atoms, these have drawn together: S–S from 3.68 to 2.10 Å. Of the host's atoms, these have drawn apart: S–Zr from 2.57 to 3.58 Å and S–Zr from 2.57 to 3.59 Å."}], "run_times": ["r²SCAN+rVV10 single point in our DFT code (36 atoms): 11 s on 4 vCPUs (AMD EPYC).", "r²SCAN+rVV10 rough relaxations of the search, up to eight in turn, in our DFT code, 20 runs (36 atoms): 53 to 1,027 s each on 4 vCPUs (AMD EPYC 9755).", "relaxations with a learned potential, and not DFT (36 atoms): 3 s on one shared H100.", "relaxations with the learned potential PET-MAD, and not DFT (36 atoms): 68 s on 16 vCPUs (AMD EPYC).", "r²SCAN+rVV10 single point in our DFT code, 7 runs (108 atoms): 44 to 320 s each on 16 vCPUs (AMD EPYC, AMD EPYC 9755, Intel Xeon 6975P-C).", "r²SCAN+rVV10 relaxation in our DFT code, 16 runs (108 atoms): 228 to 598 s each on 16 vCPUs (AMD EPYC 9755, Intel Xeon 6975P-C).", "HSE06 single point in our DFT code (108 atoms): 15 s on one H200.", "HSE06 relaxation in our DFT code, 18 runs (108 atoms): 14 to 56 s each on one H100.", "HSE06 search for a lower electronic state in our DFT code, 6 runs (108 atoms): 32 to 113 s each on one H100.", "r²SCAN+rVV10 search for a lower electronic state in our DFT code, 5 runs (108 atoms): 402 to 1,448 s each on 16 vCPUs (AMD EPYC 9755, Intel Xeon 6975P-C, Intel Xeon Platinum 8488C).", "screened hybrid single point in our DFT code (108 atoms): 37 s on one H200.", "screened hybrid single point with a search for a lower electronic state in our DFT code, 5 runs (108 atoms): 101 to 307 s each on one H100.", "rev-vdW-DF2 single point in our DFT code (108 atoms): 21 s on 16 vCPUs (AMD EPYC).", "rev-vdW-DF2 relaxation with a search for a lower electronic state in our DFT code, 5 runs (108 atoms): 225 to 498 s each on 16 vCPUs (AMD EPYC 9755, Intel Xeon 6975P-C, Intel Xeon Platinum 8488C).", "r²SCAN+rVV10 spin–orbit single point in our DFT code (108 atoms): 15 s on one H200.", "r²SCAN+rVV10 spin–orbit single point with a search for a lower electronic state in our DFT code, 5 runs (108 atoms): 36 to 118 s each on one H100."]}